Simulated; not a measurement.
{"formula": "Hf2Pt9Sb", "space_group": "P4/mmm", "property": "plasma frequency and Fermi velocity", "method": {"name": "r²SCAN", "program": "The DFT code and BoltzTraP2 26.3.1", "known_error": "In our tests on 28 metals, its plasma frequencies missed the measured ones by 13% in the median and were mostly too high, most of all in the magnets Fe and FeSn, at 1.7 and 2.6 times the measured."}, "notes": ["BoltzTraP2 interpolated the bands from 115 irreducible k-points. The sums over the Fermi surface are at 300 K, without spin–orbit coupling. The plasma frequency is Drude's, unscreened. All electrons are taken to have one mean free path λ, which isn't calculated. Correlations that make electrons heavier are left out."], "structure": {"cell": {"a": 4.015, "c": 12.131}, "sites": [["Hf", "2g", 0, 0, 0.3353], ["Pt", "1c", 0.5, 0.5, 0], ["Pt", "2e", 0, 0.5, 0.5], ["Pt", "2h", 0.5, 0.5, 0.3354], ["Pt", "4i", 0, 0.5, 0.1735], ["Sb", "1a", 0, 0, 0]], "relaxed_in": "r²SCAN", "starting_structure": "a calculated one from the Alexandria database"}, "values": {"plasma_frequency_eV": 2.23, "rms_fermi_velocity_1e5_m_per_s": 3.32, "resistivity_times_mean_free_path_1e-16_ohm_m2": 34.9, "lowest_plasma_frequency_eV": 1.48, "highest_plasma_frequency_eV": 2.53, "resistivity_times_mean_free_path_along_best_axis_1e-16_ohm_m2": 27.3, "resistivity_times_mean_free_path_along_worst_axis_1e-16_ohm_m2": 78.2}, "ground_state": {"method": "r²SCAN", "program": "dft", "energy_above_hull_meV_per_atom": 45, "magnetic_order": "none"}, "notes_on_the_results": {"notes": ["The plasma frequency is 2.53 eV in the ab plane and 1.48 along c, with a root mean square of 2.23. On their own k-mesh, these sums have 0.28 states per eV and atom at the Fermi level.", "The resistivity times λ is 27.3 × 10⁻¹⁶ Ω m² in the ab plane and 78.2 along c, with a harmonic mean of 34.9."]}, "run_times": {"this_property": ["r²SCAN single point with band energies (12 atoms, 256 k-points, bands at 50 k-points): 43 s on 4 vCPUs (Intel Xeon).", "r²SCAN single point with band energies, 2 runs (12 atoms, 256 k-points): 21 s (bands at 115 k-points) and 30 s (bands at 320 k-points) on 16 vCPUs (Intel Xeon).", "BoltzTraP2, band interpolation and Boltzmann transport, 2 runs (12 atoms, 7 bands): 3 s (50 irreducible k-points) and 4 s (115 irreducible k-points) on 4 vCPUs (AMD EPYC).", "Together these used 17 vCPU-minutes."]}}